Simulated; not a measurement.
{"formula": "BAs", "space_group": "F-43m", "property": "the elastic constants, and the bulk, shear and Young's moduli", "method": {"name": "small strains, starting from the crystal as relaxed in revPBE", "program": "our DFT code", "run_in": "revPBE", "as_run": ["Our DFT code strained the relaxed crystal, in revPBE."], "in_general": "The cell is strained slightly along each independent direction, its atoms are relaxed, and the elastic constants are read from the stresses, in the ground state's own method and magnetic order. The moduli are Hill's means for a dense polycrystal at 0 K. They say how a perfect crystal gives at first, and nothing of when it yields or breaks. Our DFT code, VASP or ABINIT gives the forces and stresses, and our own scripts fit the constants to them. Outside our DFT code they also relax the atoms, and they correct VASP's stress for its cutoff."}, "notes": ["Our DFT code strained the relaxed crystal, in revPBE."], "values": {"bulk_modulus_in_GPa": 126, "shear_modulus_in_GPa": 123, "Young's_modulus_in_GPa": 279}, "structure": {"cell": {"a": 4.833}, "sites": [["B", "4a", 0, 0, 0], ["As", "4c", 0.25, 0.25, 0.25]], "relaxed_in": "revPBE", "starting_structure": "a measured one from the Crystallography Open Database"}, "notes_on_the_results": {"notes": ["Elastic constants in GPa (atoms relaxed under strains of about 1%): C₁₁ = 260, C₁₂ = 59.6, C₄₄ = 142.", "A polycrystal, by Hill's mean: bulk modulus 126 GPa, shear modulus 123 GPa, Young's modulus 279 GPa, Poisson's ratio 0.13."]}, "run_times": {"this_calculation": ["Our DFT code, revPBE relaxation in a fixed cell for the elastic constants, 2 runs (2 atoms, 9×9×9 k-mesh, 3 steps): 5 to 23 s each on 4 vCPUs (Intel Xeon)."]}}